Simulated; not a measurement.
{"formula": "ScTi2PtN", "space_group": "I4/mcm", "property": "optical response and colour of a metal", "method": {"name": "r²SCAN", "program": "dft", "known_error": "In our tests on 21 metals, its reflectance near 633 nm missed the measured one by 4 percentage points in the median, but by 19 to 28 in copper, TiN and AuAl₂, and in an earlier test by 38 in VN."}, "notes": ["The spectrum is that of independent particles, without local fields or spin–orbit coupling. The free electrons' damping isn't calculated, but taken as 0.1 eV. The transitions between bands are smeared by 0.1 eV, and their lifetimes, which would smooth peaks and dips, are left out.", "A reflectance is a flat surface's at normal incidence, and the colour is that of its mirror reflection in daylight. They and ε are means over polarisations. The film is free-standing and has that mean ε, and the sunlight is AM1.5G. The sphere is far smaller than the wavelength, and a value for a range is a mean over photon energy.", "The lowest plasmon is taken as the first energy at which ε₁ rises through zero with an ε₂ under 2, or under 5 if that zero is sharp. The strongest peak of energy loss can lie far higher. Over 8 eV ε₁ often grazes zero, so the plasmon can be many eV wide, and another zero could have counted. Its energy hasn't been tested against measurement."], "values": {"unscreened_plasma_energy_of_free_electrons_eV": 2.38, "least_unscreened_plasma_energy_over_polarisations_eV": 2.07, "polarisation_of_plasmon_and_onset": "along c", "lowest_plasmon_eV": 13.17, "interband_onset_eV": null, "reflectance_percent": {"450 nm": 42, "550 nm": 52, "633 nm": 58, "650 nm": 58}, "permittivity_at_633_nm": {"ε1": 1.9, "ε2": 25}, "interband_ε2": {"0.5 eV": 31, "0.75 eV": 35, "1 eV": 30, "1.25 eV": 27, "1.5 eV": 23, "2 eV": 24, "3 eV": 14, "5 eV": 11}, "colour_CIELAB": {"L*": 77, "a*": 3, "b*": 9, "C*": 10}, "sunlight_absorbed_by_an_opaque_piece_percent": 47, "daylight_through_a_10_nm_film_percent": 25, "width_of_hyperbolic_range_eV": 0.0, "absorption_of_a_small_sphere_in_water_um2_per_um3": {"400 to 700 nm": 15, "700 to 1350 nm": 4.0}, "mean_interband_ε2_from_800_to_2500_nm": 30}, "structure": {"cell": {"a": 5.729, "c": 8.799}, "sites": [["Sc", "4a", 0, 0, 0.25], ["Ti", "8h", 0.1878, 0.6878, 0], ["Pt", "4b", 0, 0.5, 0.25], ["N", "4c", 0, 0, 0]], "relaxed_in": "r²SCAN", "starting_structure": "a calculated one, made by putting other elements into a structure from the Materials Project or the Crystallography Open Database and relaxing it with the learned potential PET-OMat"}, "ground_state": {"method": "r²SCAN", "program": "dft", "energy_above_hull_meV_per_atom": 0, "magnetic_order": "none"}, "notes_on_the_results": {"notes": ["The free electrons' plasma energy is 2.38 eV (2.1 across c and 2.9 along c). The plasmon is given for light polarised along c, where the crystal conducts best. That polarisation's ε₁ first rises through zero at 0.43 eV, but with an ε₂ of 50 that is too damped to count as a plasmon. The lowest zero that is sharp, or has little loss, is the plasmon at 13.17 eV.", "For light polarised along c, the ε₂ of the transitions between bands is already over 1 at 0.3 eV, the lowest energy that is looked at, so no onset is given. A clear window, in which it stays under 1 just above the plasmon, is looked for only where the plasmon lies under 5 eV.", "At 633 nm, by axis, ε is 6.1 + 29i across c and −6.4 + 17i along c. Depending on the polarisation, it reflects 57% across c and 60% along c, a contrast of 3 points.", "The absorption of a small sphere of it in water has no strong, clear peak between 0.5 and 5 eV, but rises to 43 μm² per μm³ by 5 eV. The sphere's plasmon needs ε₁ near −3.5 and a small ε₂.", "From 0.94 eV to 2.12 eV, ε₁ is negative for one polarisation and positive for another, and that is the widest of several such stretches. But to count as hyperbolic it has to be larger in size than ε₂ in both, and no such range is 0.05 eV wide. Within that stretch it comes nearest at 1.88 eV, where ε is 10 + 29i across c and −7.0 + 20i along c."]}, "run_times": {"this_property": ["r²SCAN single point with independent-particle optics (10 atoms, 432 k-points, 144 bands, k·p interpolation between the k-points): 93 s on 4 vCPUs (AMD EPYC)."]}}